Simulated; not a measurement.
{"formula": "Ba3InSe4Br", "space_group": "I4/mcm", "property": "point defect", "of": {"defect": "N on Se's site"}, "method": {"name": "HSE06 supercell at one k-point, with the atoms held where r²SCAN+rVV10 left them after a search in PBEsol, and corrected for its size", "program": "VASP 6.6.1, with our DFT code for the band gap and the permittivities, and pydefect 0.10.1 for the correction"}, "notes": ["Charges from +3 to −1 were calculated, in a supercell of 54 atoms whose images lie 9.7 Å apart. There, at one mean-value k-point, away from Γ, VASP relaxed 15 defect structures with PBEsol, and then, with r²SCAN+rVV10, the best at each charge that the defect held. A relaxation stops, often at its first step in the second functional, once it is predicted to gain under 4 meV more in the first or 8 meV in the second, and that gain is counted. One that runs out of steps may have up to 50 meV left. The size correction (after Kumagai and Oba) uses a static permittivity of 16 to 20 by axis.", "Only the nearest neighbours are listed, so longer bonds may be left out.", "The remaining notes are on the crystal's structure and ground state.", "The gap in r²SCAN+rVV10 is typically 20 to 30% too narrow, by our tests."], "caution": "Some of these results are doubtful; see the notes after them.", "values": {"host_band_gap_eV": 3.15, "stable_charges": [3, 2, 1, -1], "further_charges_may_be_stable": true, "transition_levels": [{"charges": "+3/+2", "above_valence_band_eV": 0.56, "below_conduction_band_eV": 2.58}, {"charges": "+2/+1", "above_valence_band_eV": 0.61, "below_conduction_band_eV": 2.54}, {"charges": "+1/-1", "above_valence_band_eV": 1.34, "below_conduction_band_eV": 1.81}]}, "structure": {"cell": {"a": 8.663, "c": 14.992}, "sites": [["Ba", "4a", 0, 0, 0.25], ["Ba", "8h", 0.1506, 0.6506, 0], ["In", "4b", 0, 0.5, 0.25], ["Se", "16l", 0.1614, 0.6614, 0.3578], ["Br", "4c", 0, 0, 0]], "relaxed_in": "r²SCAN+rVV10", "starting_structure": "a calculated one from the Open Quantum Materials Database"}, "ground_state": {"method": "r²SCAN+rVV10", "program": "our DFT code", "energy_above_hull_meV_per_atom": 0, "magnetic_order": "none"}, "notes_on_the_results": {"notes": ["VASP then ran HSE06 on five of the defect's structures and on the perfect cell, with the atoms held. Those are the states that were stable in r²SCAN or might become so, and the hybrid hasn't tested any other charge. The valence-band top is the perfect cell's highest level, moved by r²SCAN's step from its k-point to the true top, and the gap of 3.1 eV is HSE06's by our DFT code.", "As the Fermi level rises through the gap, the defect's charge goes from +3 to +2, then +1, then −1. (+3/+2) lies 0.56 eV above the valence-band top and 2.58 eV below the conduction-band bottom. (+2/+1) lies 0.61 eV above the valence-band top and 2.54 eV below the conduction-band bottom. (+1/−1) lies 1.34 eV above the valence-band top and 1.81 eV below the conduction-band bottom. It takes more than one electron at once, but there the charge 0 lies 0.07 eV higher, so near that a negative U isn't shown.", "Counting from the valence-band top, the study from r²SCAN+rVV10's energies, in the same gap, has (+3/+2) at 0.33 eV; (+2/+1) at 0.54 eV; (+1/0) at 1.10 eV; (0/−1) at 1.23 eV.", "At a charge of −1, it has 1 In at 2.08 Å and 3 Ba at 2.51 to 2.76 Å, where Se had 1 In at 2.55 Å and 3 Ba at 3.14 to 3.44 Å, and lies 0.7 Å off the site, and one Ba atom has moved 0.8 Å towards the defect's site. At a charge of +1, it has 1 Se at 1.92 Å, 1 In at 2.19 Å and 1 Ba at 2.79 Å, where Se had 1 In at 2.55 Å and 3 Ba at 3.14 to 3.44 Å (of which 2 Ba are now 4.24 to 4.60 Å away), and lies 1.0 Å off the site, and one Se atom has moved 1.1 Å towards the defect's site. At a charge of +2, with one unpaired electron and 72% of the atoms' spin on one N, it has 1 Se at 1.83 Å, 1 In at 2.27 Å and 1 Ba at 3.30 Å, where Se had 1 In at 2.55 Å and 3 Ba at 3.14 to 3.44 Å (of which 2 Ba are now 4.27 to 4.65 Å away), and lies 1.1 Å off the site, and one Se atom has moved 1.2 Å towards the defect's site. At a charge of +3, it has 1 Se at 1.92 Å, 1 In at 2.15 Å and 1 Ba at 2.76 Å, where Se had 1 In at 2.55 Å and 3 Ba at 3.14 to 3.44 Å (of which 2 Ba are now 4.13 to 4.67 Å away), and lies 1.1 Å off the site, and one Se atom has moved 1.2 Å towards the defect's site, and two Se have formed a bond of 2.38 Å.", "At a charge of +3 at least one starting structure didn't settle, or rearranged the whole cell, and is left out.", "The charge +2 is stable by only 0.02 eV, which is within this method's error, so it may not be stable at all. In the study in r²SCAN, the last hole at a charge of +3 is bound hardly more deeply, if at all, than one that traps itself in the perfect crystal, which gains 0.37 eV with its self-interaction avoided. So it may belong or pass to the host, and that charge may not be stable. HSE06 often makes so wide a gap too narrow, by a few tenths of an eV or, in the widest, by over 2 eV, so levels may lie further from one edge or both than is given, and one just inside the true gap may be missed."], "on_the_method": {"known_error": "Only two deep acceptors' levels were checked, which were 0.06 and 0.13 eV deeper than measured."}}, "run_times": {"this_property": ["Our DFT code, r²SCAN single point, 2 runs (18 atoms): 13 s (16 k-points) and 21 s (75 k-points) on 4 vCPUs (AMD EPYC).", "Our DFT code, r²SCAN single point with band energies (18 atoms, 16 k-points, bands at 37 k-points): 15 s on 16 vCPUs (AMD EPYC).", "Our DFT code, r²SCAN single point with band energies, 2 runs (18 atoms, 16 k-points): 19 s (bands at 6 k-points) and 26 s (bands at 13 k-points) on 4 vCPUs (AMD EPYC).", "Our DFT code, HSE06 single point with band energies (18 atoms, 16 k-points, bands at 2 k-points): 2.0 min on 16 vCPUs (Intel Xeon).", "Our DFT code, r²SCAN single point with band energies (18 atoms, 32 k-points, bands at 4 k-points): 9 s on 4 vCPUs (AMD EPYC).", "Our DFT code, r²SCAN DFPT Γ-point phonons, permittivity and Born charges with their ground state (18 atoms, 32 k-points, further k-points of its own for the field's response): 92 s on 16 vCPUs (Intel Xeon).", "pydefect, finite-size charge corrections, 20 runs: 1 to 3 s each on 4 vCPUs (AMD EPYC), summing to 42 s.", "Its runs, timed or not, include those on the perfect crystal, and the semilocal search for the defect's structures."]}}